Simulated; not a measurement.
{"formula": "CaC2O4·H2O", "space_group": "P2_1/c", "property": "spin–orbit splittings at the band edges", "method": {"name": "r²SCAN with spin–orbit coupling", "program": "dft", "known_error": "In our tests on 11 semiconductors with no atom heavier than tellurium, r²SCAN's split-off energies were typically 5% under the measured ones (in Carrier and Wei, arXiv:cond-mat/0403409), while its gaps are usually too narrow, and its spin splittings have had only one test against measurement (Sakano et al., arXiv:1205.3005)."}, "notes": ["The bands, and so the gap, were made self-consistent with spin–orbit coupling, with no atom moved.", "The crystal has an inversion, which with time reversal keeps every level twofold, so no band's spins are split.", "Coordinates of k are in the reciprocal axes of the conventional cell.", "The remaining notes are on the crystal's structure and ground state.", "The gap in r²SCAN+rVV10 is typically 20 to 30% too narrow, by our tests."], "structure": {"cell": {"a": 6.237, "b": 14.452, "c": 10.051, "beta": 109.91}, "sites": [["Ca", "4e", 0.0129, 0.1229, 0.0655], ["Ca", "4e", 0.0474, 0.1235, 0.4495], ["H", "4e", 0.3838, 0.7233, 0.5886], ["H", "4e", 0.4634, 0.6183, 0.932], ["H", "4e", 0.4944, 0.1219, 0.7141], ["H", "4e", 0.4811, 0.6328, 0.5471], ["C", "4e", -0.0027, 0.5726, 0.7487], ["C", "4e", 0.0326, 0.1802, 0.7581], ["C", "4e", 0.4383, 0.6164, 0.3113], ["C", "4e", 0.4918, 0.1268, 0.3211], ["O", "4e", 0.0094, 0.5342, 0.6396], ["O", "4e", 0.0071, 0.5341, 0.8623], ["O", "4e", 0.0431, 0.2191, 0.649], ["O", "4e", 0.043, 0.2184, 0.8724], ["O", "4e", 0.2301, 0.6237, 0.2931], ["O", "4e", 0.2851, 0.119, 0.3049], ["O", "4e", 0.3502, 0.6466, 0.0655], ["O", "4e", 0.3846, 0.6564, 0.6006], ["O", "4e", 0.403, 0.1043, 0.0732], ["O", "4e", 0.4269, 0.1033, 0.615]], "relaxed_in": "r²SCAN+rVV10", "starting_structure": "a measured one from the Crystallography Open Database"}, "values": {"r²SCAN_gap_without_the_coupling_eV": 3.99, "r²SCAN_gap_with_the_coupling_eV": 3.99, "valence_top_at": "near k = (0.5, 0, −0.42)", "conduction_bottom_at": "zone-boundary point k = (0.5, 0, 0)", "valence_spin_splitting_meV": 0, "valence_spin_splitting_coefficient_α_eV_Å": 0, "conduction_spin_splitting_meV": 0, "conduction_spin_splitting_coefficient_α_eV_Å": 0}, "ground_state": {"method": "r²SCAN+rVV10", "program": "dft", "energy_above_hull_meV_per_atom": 36, "magnetic_order": "none"}, "notes_on_the_results": {"notes": ["Without the coupling, neither edge is a threefold level that lies clear of the other bands, so no split-off energy is given."]}, "run_times": {"this_property": ["r²SCAN single point, 2 runs (80 atoms): 11 s (12 k-points) and 23 s (48 k-points) on 16 vCPUs (AMD EPYC).", "r²SCAN single point with band energies, 2 runs (80 atoms, 12 k-points): 26 s (bands at 21 k-points) and 36 s (bands at 46 k-points) on 16 vCPUs (AMD EPYC).", "r²SCAN+SOC single point with band energies (80 atoms, 12 k-points, with a search for the band edges over many further k-points): 54 s on 16 vCPUs (AMD EPYC).", "Together these used 40 vCPU-minutes."]}}